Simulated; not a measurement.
{"formula": "C26H8F2N4S4", "space_group": "P-1", "property": "Bader charges", "method": {"name": "r²SCAN+rVV10, with Bader's analysis of the density", "program": "our DFT code", "known_error": "In our tests on over 100 crystals, our DFT code's and VASP's mean charges of an element differed by 0.01 e in the median, and by about 0.3 e at most, in perchlorates, where our DFT code's match a calculation with all the electrons."}, "notes": ["Sites are numbered by element in the order of the structure's list, and are given only where an element's atoms differ by 0.05 e or more.", "A Bader charge is not an oxidation state: in a salt it's usually smaller, and in an alloy it also counts how the atoms share the space.", "Our own script averages the atoms' charges, and gives any maximum of the density on a bond between two like atoms of a non-metal or metalloid to those atoms."], "caution": "The crystal's structure or ground state is in some doubt; see the notes after the results.", "structure": {"cell": {"a": 7.58, "b": 7.754, "c": 9.162, "alpha": 101.77, "beta": 99.61, "gamma": 97.13}, "sites": [["C", "2i", 0.0371, 0.0315, 0.3637], ["C", "2i", 0.0576, 0.5165, 0.3639], ["C", "2i", 0.1154, 0.4419, 0.6139], ["C", "2i", 0.1338, 0.9436, 0.5945], ["C", "2i", 0.1648, 0.4617, 0.4733], ["C", "2i", 0.163, 0.8643, 0.8324], ["C", "2i", 0.17, 0.9746, 0.4563], ["C", "2i", 0.1755, 0.3712, 0.8634], ["C", "2i", 0.2291, 0.3854, 0.725], ["C", "2i", 0.2437, 0.8854, 0.7095], ["C", "2i", 0.2735, 0.8026, 0.9437], ["C", "2i", 0.4015, 0.3375, 0.7144], ["C", "2i", 0.4368, 0.7782, 0.9029], ["H", "2i", 0.1042, 0.5262, 0.2598], ["H", "2i", 0.2374, 0.775, 0.0468], ["H", "2i", 0.2975, 0.9521, 0.4231], ["H", "2i", 0.4504, 0.2658, 0.0343], ["N", "2i", 0.1359, 0.359, 0.9782], ["N", "2i", 0.4576, 0.7067, 0.2834], ["S", "2i", 0.0547, 0.083, 0.1891], ["S", "2i", 0.4571, 0.8293, 0.732], ["F", "2i", 0.3252, 0.4217, 0.4506]], "relaxed_in": "r²SCAN+rVV10", "starting_structure": "a measured one from the Crystallography Open Database"}, "values": {"mean_charges_e": {"C": 0.16, "H": 0.13, "N": -1.24, "S": 0.31, "F": -0.68}, "charges_of_unlike_sites_e": {"C1": -0.21, "C2": 0.07, "C3": 0.07, "C4": 0.02, "C5": 0.55, "C6": -0.19, "C7": 0.02, "C8": 0.94, "C9": 0.21, "C10": -0.21, "C11": 0.05, "C12": 0.97, "C13": -0.25}, "mean_basin_volumes_Å3": {"C": 9.6, "H": 6.2, "N": 22.3, "S": 23.7, "F": 13.9}}, "ground_state": {"method": "r²SCAN+rVV10", "program": "our DFT code", "energy_above_hull_meV_per_atom": 379, "magnetic_order": "none"}, "notes_on_the_results": {"notes": ["The remaining notes are on the crystal's structure and ground state.", "Its volume ends 6% smaller than in the measured structure from which it began. The calculation leaves out thermal and zero-point expansion.", "In r²SCAN+rVV10, a gap as narrow as this crystal's is often half the real one, or less."]}, "run_times": {"this_property": ["Our DFT code, r²SCAN+rVV10 single point with Bader charges (44 atoms, 96 k-points): 39 s on 16 vCPUs (AMD EPYC)."]}}